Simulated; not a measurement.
{"material": "amorphous SiO₂/largely crystalline HfO₂ with an oxide layer of 50% Nb and 50% Tm, at 10.9×10¹⁴ cations/cm²", "family": "thinner and thicker dipole layers between amorphous silica and largely crystalline hafnia", "design": {"dopant": "Nb", "codopant": "Tm", "share": 50, "cations": 12}, "added_cations_1e14_per_cm2": {"Nb": 5.44, "Tm": 5.44}, "method": "Learned potentials made this structure. NEP89 quenched the two films, and PET-MAD relaxed them, and then, with every mass set to 25 u, melted the middle of the stack at 5000 K, held it at 3200 K for 4.5 ps, cooled it to 1400 K in 9 ps and then to 100 K, and relaxed it. r²SCAN in our DFT code at 500 eV (PAW, Γ point, dipole correction) then relaxed it for up to 12 steps, towards 0.12 eV/Å. Atoms tagged 0 stayed where the potentials put them, and those tagged 2 moved as one body. The undoped stacks' and crystalline oxides' values were calculated beforehand in our DFT code, with the same PAW files. A threshold shift is the vacuum step of a blank, which is the same stack with a layer of HfO₂, less this stack's. The learned potential is poor for open 4f shells, so it melted Lu in place of Tm, and only the DFT relaxation tells the two apart. There Tm is trivalent, with its 4f electrons held in the core, so their levels are left out of the gap. The blank's layer has as many cations as this one. What HSE06 adds to the blank is taken from a blank with eight. No cell was tested for whether bonds still join the silica to the hafnia.", "check_against_measurements": "At this dose the method failed its check. With La, Al and Y, mean shifts from the blank were 0.37 V off, where predicting no shift gives 0.29, though the three came out in the measured order. From the stack with no layer, which wasn't the check's zero, they were 0.20 V off. The measured values were interpolated or scaled from other doses, and the other elements and quantities are unchecked at this one. No measured shift was compared for Nb. No measured shift was compared for Tm.", "limits": "There is no silicon channel, gate metal or fixed charge, and the layer was put at the interface by hand. The potentials have no explicit long-range electrostatics. PET-MAD's energies favour large dipoles more than r²SCAN's do, so it probably exaggerates differences between layers. The slab's free faces can set its gap. The melt's height is fixed by an assumed volume for each oxide, which the added thickness mostly repeats.", "note": "This is one small glass. Its step scatters from glass to glass by 0.6 to 1.2 V, depending on the layer, so only the mean of many is a prediction. A state's shares are as our DFT code divides it among the atoms, and another division would give other shares.", "caution": "Some of these results are doubtful; see the notes after them.", "zero_of_the_shifts": "The blank only adds HfO₂ to HfO₂, which should shift nothing, yet its vacuum step lies 0.41 ± 0.05 V from that of the stack with no layer, for an unknown cause. So the zero of these shifts is unsure by about that much, and those from the blank were mostly more negative than the measured ones. This layer's mean shift is negative from the blank and positive from the stack with no layer, so the calculation doesn't show which way it moves a threshold.", "threshold_shift_of_all_cells_V": {"mean": -0.107, "standard_error": 0.078, "cells": 128, "mean_from_the_stack_with_no_layer": 0.303}, "r2SCAN": {"vacuum_step_hafnia_less_silica_eV": -1.165, "slab_gap_eV": 2.902, "highest_filled_state_shares": {"O": 0.94, "Si": 0.0, "Hf": 0.03, "Tm": 0.02, "Nb": 0.0}, "lowest_empty_state_shares": {"O": 0.3, "Si": 0.0, "Hf": 0.06, "Tm": 0.0, "Nb": 0.63}, "threshold_shift_V": -0.922, "largest_force_left_eV_per_angstrom": 0.146, "dopants": {"Nb": {"effective_coordination_number": 4.59, "oxygen_bond_angstrom": 1.914, "share_of_its_oxygens_on_Si": 0.2, "share_of_its_oxygens_on_Hf": 0.4}, "Tm": {"effective_coordination_number": 5.41, "oxygen_bond_angstrom": 2.217, "share_of_its_oxygens_on_Si": 0.33, "share_of_its_oxygens_on_Hf": 0.43}}, "Si_O_Si_bridges": 41, "oxygens_on_one_Si": 14, "O_O_bonds": 0}, "structure_from_the_learned_potentials": {"cell_angstrom": [10.5, 10.5, 31.0], "elements": "O O Si O Si O O O O O Si Si O O O O O O O Si O O Si O O O O O Si O O O O Si O Si O Si O O Si O O O Si O O O Si O Si Si Si Si Si O O O O O O O O O Si Si Si Si O Si O Si O O O Hf O O O O O O O Hf Hf O O O O O Hf Hf O O O O O O Hf Hf O O Hf O Hf O O Hf Hf O Hf Hf O O Hf O Hf O O Hf O O O O O O Hf O Hf O O Hf O O O Hf O Hf Hf O O Hf Hf O Tm O O O O O Tm O Tm O O O O O O Nb Tm Tm O Nb O O Nb O O Nb O O Nb O O Nb O O Tm O", "tags": "111011001000011111000100110010101011101010011011010000000011000001111111212212121112222111212211112111111221122112221222212122221122111211222112111111111111111111111111111111111111", "positions_angstrom": [[2.459, 3.41, 11.809], [10.178, 4.401, 9.516], [2.024, 0.583, 9.699], [2.556, 7.418, 8.853], [0.62, 0.53, 12.453], [2.886, 8.254, 13.779], [2.048, 0.667, 8.026], [3.734, 3.728, 6.092], [1.927, 9.482, 9.936], [0.396, 8.59, 7.809], [4.088, 7.032, 8.503], [5.14, 9.681, 6.974], [4.251, 5.845, 7.415], [1.208, 6.073, 14.505], [9.63, 7.014, 12.955], [9.017, 4.167, 12.62], [0.301, 7.451, 10.289], [3.012, 6.134, 11.95], [7.866, 5.01, 7.704], [4.957, 4.532, 6.777], [5.914, 10.472, 8.175], [8.271, 0.008, 9.402], [1.022, 4.642, 8.666], [4.654, 8.32, 7.713], [6.492, 1.607, 10.555], [6.466, 8.946, 10.386], [7.579, 8.41, 8.004], [7.849, 2.363, 8.443], [5.534, 3.029, 18.069], [9.134, 9.117, 5.932], [2.011, 0.538, 13.299], [1.551, 3.405, 7.754], [7.078, 4.59, 9.995], [1.189, 8.236, 9.157], [4.568, 10.261, 15.3], [9.236, 8.56, 13.448], [5.454, 8.07, 12.651], [7.139, 3.821, 8.523], [2.616, 4.88, 16.975], [9.204, 5.132, 5.56], [2.13, 4.925, 11.34], [6.347, 9.361, 5.898], [3.873, 10.435, 6.301], [2.181, 4.994, 9.723], [6.445, 9.073, 12.025], [7.524, 7.031, 5.817], [5.933, 5.431, 12.093], [0.886, 0.94, 10.877], [2.306, 0.413, 6.442], [3.306, 1.473, 10.177], [7.704, 5.474, 6.155], [7.001, 9.549, 8.999], [0.225, 5.644, 5.948], [2.143, 3.384, 6.213], [7.676, 8.526, 6.379], [5.615, 3.677, 7.994], [6.231, 4.824, 5.748], [2.024, 1.841, 5.709], [5.002, 6.442, 9.737], [8.964, 2.224, 10.824], [0.423, 7.21, 5.492], [0.58, 5.734, 7.542], [1.295, 9.807, 5.777], [1.266, 4.502, 5.384], [0.193, 8.676, 6.217], [5.582, 5.147, 10.588], [8.872, 2.545, 12.409], [7.938, 1.524, 9.814], [9.183, 8.574, 15.039], [6.147, 1.535, 12.152], [4.55, 3.894, 10.383], [3.769, 2.705, 11.151], [9.085, 6.98, 23.782], [0.486, 3.675, 14.508], [7.336, 9.733, 25.555], [5.588, 8.444, 25.176], [9.131, 0.427, 20.06], [2.09, 4.46, 23.592], [7.317, 8.338, 21.813], [3.839, 2.05, 25.614], [8.975, 8.121, 19.892], [5.654, 0.607, 20.054], [5.621, 5.695, 19.913], [9.092, 3.201, 25.18], [0.337, 0.616, 24.081], [5.593, 4.452, 23.595], [0.341, 2.05, 25.609], [3.809, 0.343, 21.895], [3.779, 8.346, 21.535], [9.182, 2.851, 19.885], [9.086, 8.445, 25.174], [0.276, 6.909, 19.963], [3.833, 9.734, 25.55], [7.337, 7.292, 25.602], [4.365, 7.227, 17.754], [0.329, 3.003, 21.756], [3.844, 5.536, 21.914], [7.366, 5.627, 21.896], [7.337, 5.861, 24.075], [8.926, 8.356, 17.067], [7.362, 0.35, 21.939], [10.237, 9.55, 17.759], [9.063, 9.425, 21.487], [6.24, 3.207, 19.551], [2.064, 9.344, 21.543], [3.834, 7.294, 25.601], [3.837, 4.49, 25.547], [2.167, 4.342, 21.436], [3.7, 1.392, 20.084], [0.333, 9.736, 25.546], [3.836, 5.863, 24.075], [7.438, 1.659, 20.347], [0.305, 5.569, 21.856], [7.341, 2.048, 25.616], [3.838, 0.616, 24.088], [0.339, 4.491, 25.543], [7.277, 6.987, 20.25], [5.591, 9.703, 23.597], [2.088, 6.983, 23.778], [5.592, 3.198, 25.182], [2.09, 1.73, 23.793], [0.24, 0.385, 21.96], [5.587, 6.977, 23.785], [1.919, 2.84, 19.94], [2.085, 9.706, 23.592], [9.09, 4.455, 23.592], [2.09, 3.202, 25.178], [5.59, 1.727, 23.8], [5.582, 9.512, 21.448], [4.0, 3.072, 21.298], [9.088, 1.731, 23.796], [7.339, 0.613, 24.088], [0.336, 8.279, 21.609], [2.248, 2.549, 16.058], [7.468, 6.644, 17.912], [2.086, 8.446, 25.171], [7.359, 3.067, 21.764], [5.612, 4.319, 21.399], [0.336, 5.865, 24.07], [7.342, 4.489, 25.55], [9.081, 9.706, 23.595], [9.105, 4.268, 21.493], [1.626, 9.946, 18.145], [0.338, 7.295, 25.597], [4.679, 6.401, 13.436], [7.394, 2.168, 12.969], [5.933, 0.016, 12.528], [9.021, 5.535, 19.907], [0.059, 9.44, 12.786], [1.864, 0.328, 20.182], [1.34, 7.423, 12.477], [4.72, 2.238, 12.37], [3.839, 6.97, 19.877], [3.95, 2.807, 18.425], [5.753, 6.655, 15.332], [0.672, 5.328, 11.951], [8.972, 5.358, 15.573], [7.99, 8.995, 12.553], [0.318, 3.933, 17.756], [2.251, 4.416, 15.243], [5.466, 10.31, 17.266], [9.094, 5.076, 17.751], [7.212, 9.224, 17.269], [1.899, 3.074, 17.816], [6.224, 1.744, 17.428], [0.899, 1.401, 18.264], [10.027, 5.166, 14.111], [3.628, 0.06, 18.404], [3.757, 4.587, 14.332], [2.932, 9.897, 14.618], [9.997, 1.551, 13.038], [5.748, 8.295, 19.853], [5.753, 6.284, 17.076], [2.0, 5.673, 19.937], [10.211, 6.804, 17.94], [0.234, 1.659, 20.389], [1.978, 9.672, 16.155], [1.845, 8.327, 19.499], [9.348, 5.666, 10.84], [5.757, 4.373, 17.19]]}, "structure_after_r2SCAN": {"cell_angstrom": [10.5, 10.5, 31.0], "elements": "O O Si O Si O O O O O Si Si O O O O O O O Si O O Si O O O O O Si O O O O Si O Si O Si O O Si O O O Si O O O Si O Si Si Si Si Si O O O O O O O O O Si Si Si Si O Si O Si O O O Hf O O O O O O O Hf Hf O O O O O Hf Hf O O O O O O Hf Hf O O Hf O Hf O O Hf Hf O Hf Hf O O Hf O Hf O O Hf O O O O O O Hf O Hf O O Hf O O O Hf O Hf Hf O O Hf Hf O Tm O O O O O Tm O Tm O O O O O O Nb Tm Tm O Nb O O Nb O O Nb O O Nb O O Nb O O Tm O", "tags": "111011001000011111000100110010101011101010011011010000000011000001111111212212121112222111212211112111111221122112221222212122221122111211222112111111111111111111111111111111111111", "positions_angstrom": [[2.439, 3.499, 11.807], [10.17, 4.397, 9.498], [2.011, 0.597, 9.692], [2.556, 7.418, 8.853], [0.641, 0.694, 12.418], [2.989, 8.413, 13.628], [2.048, 0.667, 8.026], [3.734, 3.728, 6.092], [1.902, 9.493, 9.951], [0.396, 8.59, 7.809], [4.088, 7.032, 8.503], [5.14, 9.681, 6.974], [4.251, 5.845, 7.415], [0.99, 6.366, 14.391], [9.496, 7.237, 12.769], [8.869, 4.253, 12.546], [0.27, 7.467, 10.25], [2.932, 6.264, 11.863], [7.866, 5.01, 7.704], [4.957, 4.532, 6.777], [5.914, 10.472, 8.175], [8.269, 0.01, 9.39], [1.022, 4.642, 8.666], [4.654, 8.32, 7.713], [6.468, 1.561, 10.554], [6.427, 8.952, 10.37], [7.579, 8.41, 8.004], [7.849, 2.363, 8.443], [5.209, 3.295, 17.925], [9.134, 9.117, 5.932], [2.043, 0.742, 13.235], [1.551, 3.405, 7.754], [7.044, 4.592, 9.99], [1.189, 8.236, 9.157], [4.358, 10.482, 15.46], [9.202, 8.812, 13.254], [6.115, 7.928, 12.785], [7.139, 3.821, 8.523], [2.417, 5.197, 16.864], [9.204, 5.132, 5.56], [2.066, 5.006, 11.334], [6.347, 9.361, 5.898], [3.873, 10.435, 6.301], [2.158, 5.027, 9.717], [6.569, 9.174, 11.993], [7.524, 7.031, 5.817], [5.765, 5.349, 12.088], [0.85, 1.013, 10.816], [2.306, 0.413, 6.442], [3.279, 1.478, 10.208], [7.704, 5.474, 6.155], [7.001, 9.549, 8.999], [0.225, 5.644, 5.948], [2.143, 3.384, 6.213], [7.676, 8.526, 6.379], [5.615, 3.677, 7.994], [6.231, 4.824, 5.748], [2.024, 1.841, 5.709], [4.996, 6.446, 9.738], [8.918, 2.263, 10.814], [0.423, 7.21, 5.492], [0.58, 5.734, 7.542], [1.295, 9.807, 5.777], [1.266, 4.502, 5.384], [0.193, 8.676, 6.217], [5.525, 5.108, 10.564], [8.808, 2.61, 12.39], [7.918, 1.52, 9.816], [8.996, 8.8, 14.822], [6.083, 1.513, 12.144], [4.504, 3.867, 10.292], [3.726, 2.743, 11.15], [8.582, 7.361, 23.503], [0.265, 3.977, 14.434], [6.832, 10.114, 25.276], [5.085, 8.825, 24.897], [8.642, 0.818, 19.741], [1.586, 4.841, 23.313], [6.806, 8.704, 21.533], [3.336, 2.431, 25.335], [8.506, 8.509, 19.626], [5.134, 0.99, 19.857], [5.118, 6.146, 19.606], [8.588, 3.582, 24.901], [-0.166, 0.997, 23.802], [5.09, 4.833, 23.316], [-0.162, 2.431, 25.33], [3.288, 0.712, 21.658], [3.331, 8.734, 21.228], [8.686, 3.28, 19.494], [8.583, 8.826, 24.895], [-0.214, 7.265, 19.742], [3.329, 10.115, 25.271], [6.833, 7.674, 25.323], [3.949, 7.602, 17.508], [-0.169, 3.38, 21.397], [3.346, 5.94, 21.628], [6.842, 6.012, 21.619], [6.834, 6.242, 23.797], [8.598, 8.583, 16.806], [6.89, 0.726, 21.631], [9.841, 9.837, 17.505], [8.565, 9.825, 21.206], [5.772, 3.704, 19.41], [1.578, 9.701, 21.284], [3.331, 7.676, 25.323], [3.334, 4.871, 25.268], [1.686, 4.714, 21.17], [3.177, 1.751, 19.874], [-0.17, 10.117, 25.267], [3.332, 6.244, 23.797], [6.944, 2.054, 19.999], [-0.175, 5.946, 21.595], [6.838, 2.429, 25.338], [3.335, 0.997, 23.809], [-0.164, 4.872, 25.264], [6.812, 7.378, 19.962], [5.088, 10.084, 23.318], [1.585, 7.364, 23.499], [5.088, 3.58, 24.903], [1.587, 2.112, 23.514], [-0.29, 0.782, 21.67], [5.084, 7.358, 23.506], [1.499, 3.198, 19.673], [1.582, 10.087, 23.313], [8.586, 4.836, 23.313], [1.587, 3.583, 24.899], [5.087, 2.108, 23.521], [5.106, 9.894, 21.191], [3.516, 3.469, 21.063], [8.585, 2.112, 23.517], [6.836, 0.994, 23.81], [-0.161, 8.668, 21.365], [1.962, 2.882, 15.907], [7.032, 6.914, 17.725], [1.583, 8.828, 24.892], [6.913, 3.42, 21.499], [5.12, 4.739, 21.141], [-0.167, 6.246, 23.791], [6.839, 4.87, 25.271], [8.578, 10.087, 23.316], [8.599, 4.608, 21.228], [1.194, 10.293, 17.876], [-0.166, 7.676, 25.319], [4.618, 6.617, 13.297], [7.362, 2.11, 12.954], [5.741, -0.016, 12.484], [8.521, 5.926, 19.707], [0.136, 9.592, 12.752], [1.34, 0.683, 19.947], [1.294, 7.556, 12.438], [4.697, 2.292, 12.361], [3.293, 7.358, 19.577], [3.62, 3.045, 18.181], [5.456, 6.852, 15.279], [0.6, 5.415, 11.919], [8.671, 5.64, 15.404], [8.14, 9.525, 12.291], [-0.012, 4.332, 17.424], [2.035, 4.761, 15.108], [5.198, 10.41, 17.567], [8.627, 5.258, 17.606], [6.932, 9.479, 16.995], [1.545, 3.461, 17.616], [6.105, 1.963, 17.696], [0.429, 1.763, 18.033], [9.769, 5.416, 13.991], [3.146, 0.388, 18.257], [3.559, 4.868, 14.235], [2.87, 10.046, 14.566], [10.019, 1.711, 13.015], [5.346, 8.834, 19.455], [5.306, 6.491, 16.991], [1.512, 6.016, 19.66], [9.759, 7.04, 17.753], [-0.27, 2.004, 20.036], [1.677, 9.852, 15.935], [1.377, 8.678, 19.26], [9.311, 5.726, 10.74], [5.505, 4.539, 16.946]]}, "notes_on_the_results": {"known_limit": "Where our DFT code holds a lanthanide's 4f shell in the core, it uses pslibrary's PAW files with an added f projector. That projector was set by agreement with VASP, so a repeat in VASP isn't wholly independent. "}, "run_times": ["melt and quench of 2 cells with the learned potential PET-MAD, 64 runs (180 atoms): 2,581 to 5,042 s each on 4 vCPUs (AMD EPYC, Intel Xeon).", "r²SCAN relaxation in our DFT code, 128 runs (180 atoms): 157 to 736 s each on 16 vCPUs (AMD EPYC, Intel Xeon).", "HSE06 single point in our DFT code, 4 runs (180 atoms): 952 to 1,019 s each on 16 vCPUs (AMD EPYC)."]}